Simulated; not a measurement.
{"formula": "ZnAl2Se2S2", "space_group": "Pm", "property": "electric field gradients and quadrupole couplings", "method": {"name": "r²SCAN", "program": "dft", "known_error": "In our tests on 74 crystals, 83 quadrupole couplings of various elements lay typically 10% from the measured ones, and within 25% four times in five, though small ones can be far off."}, "notes": ["The gradients are for atoms at rest. Vzz is the tensor's principal value of largest size. A coupling is the size of eQVzz/h, for the isotope's tabulated quadrupole moment Q (Stone, IAEA, INDC(NDS)-0833, 2021). A site's number counts its element's sites in the structure's order.", "The remaining notes are on the crystal's structure and ground state.", "The gap in r²SCAN is typically 20 to 30% too narrow, by our tests."], "caution": "Some of these results are doubtful; see the notes after them.", "values": {"sites": {"Zn": {"Vzz_1e21_V_per_m2": 3.8, "asymmetry": 0.59, "isotope": "67Zn", "quadrupole_coupling_size_MHz": 11.2, "highest_NQR_line_MHz": 3.17}, "Al1": {"Vzz_1e21_V_per_m2": -2.65, "asymmetry": 0.84, "Vzz_axis": "towards a neighbouring S", "isotope": "27Al", "quadrupole_coupling_size_MHz": 9.38, "highest_NQR_line_MHz": 2.55}, "Al2": {"Vzz_1e21_V_per_m2": 2.87, "asymmetry": 0.81, "Vzz_axis": "at 87° to its shortest bond (to S)", "isotope": "27Al", "quadrupole_coupling_size_MHz": 10.2, "highest_NQR_line_MHz": 2.78}, "Se1": {"Vzz_1e21_V_per_m2": -13.8, "asymmetry": 0.05}, "Se2": {"Vzz_1e21_V_per_m2": -7.59, "asymmetry": 0.41}, "S1": {"Vzz_1e21_V_per_m2": -8.39, "asymmetry": 0.28, "isotope": "33S", "quadrupole_coupling_size_MHz": 14.1, "highest_NQR_line_MHz": 7.13}, "S2": {"Vzz_1e21_V_per_m2": -10.0, "asymmetry": 0.52, "isotope": "33S", "quadrupole_coupling_size_MHz": 16.8, "highest_NQR_line_MHz": 8.79}}}, "structure": {"cell": {"a": 6.276, "b": 3.763, "c": 6.833, "beta": 90.42}, "sites": [["Zn", "1a", 0, 0, 0], ["Al", "1b", 0.0112, 0.5, 0.482], ["Al", "1b", 0.4484, 0.5, 0.8019], ["Se", "1a", 0.8435, 0, 0.323], ["Se", "1b", 0.8463, 0.5, 0.8101], ["S", "1a", 0.3686, 0, 0.982], ["S", "1b", 0.3583, 0.5, 0.4942]], "relaxed_in": "r²SCAN", "starting_structure": "a calculated one from the Materials Project"}, "ground_state": {"method": "r²SCAN", "program": "dft", "energy_above_hull_meV_per_atom": 60, "magnetic_order": "none"}, "notes_on_the_results": {"notes": ["By Löwdin's projections, Al1's p orbital along the axis of Vzz holds 0.56 electrons, and the two across it 0.54 each on average; Al2's p orbital along the axis of Vzz holds 0.50 electrons, and the two across it 0.54 each on average. These counts move charge from anions to cations, so they compare only between sites with like neighbours, and to about 0.03 electron. In our tests an imbalance of under 0.2 electron followed the gradient poorly.", "Where the asymmetry is near 1, Vzz's sign and axis say little.", "The remaining notes are on the crystal's structure and ground state.", "Another structure of this formula, one from the Materials Project in space group C2, lies 51 meV per atom below the crystal."]}, "run_times": {"this_property": ["r²SCAN single point with electric field gradients (7 atoms, 224 k-points): 20 s on 4 vCPUs (AMD EPYC).", "r²SCAN single point (7 atoms, 224 k-points): 27 s on 4 vCPUs (AMD EPYC).", "Together these used 3.1 vCPU-minutes."]}}